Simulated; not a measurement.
{"formula": "ZnBeTe2", "space_group": "Pmn2_1", "property": "point defect", "of": {"defect": "Li on Be's site"}, "method": {"name": "HSE06 supercell at one k-point, with the atoms held where r²SCAN+rVV10 left them after a search in PBEsol, and corrected for its size", "program": "VASP 6.6.1, with our DFT code for the band gap and the permittivities, and pydefect 0.10.1 for the correction"}, "notes": ["Charges from +1 to −1 were calculated, in a supercell of 48 atoms whose images lie 9.9 Å apart. There, at one mean-value k-point, away from Γ, VASP relaxed eight defect structures with PBEsol, and then, with r²SCAN+rVV10, the best at each charge that the defect held. A relaxation stops, often at its first step in the second functional, once it is predicted to gain under 4 meV more in the first or 8 meV in the second, and that gain is counted. One that runs out of steps may have up to 50 meV left. The size correction (after Kumagai and Oba) uses a static permittivity of 9.0 to 9.3 by axis.", "Only the nearest neighbours are listed, so longer bonds may be left out.", "The remaining notes are on the crystal's structure and ground state.", "The gap in r²SCAN+rVV10 is typically 20 to 30% too narrow, by our tests.", "With spin–orbit coupling a gap in r²SCAN+rVV10 is usually too narrow, so it needn't be nearer the real one than the gap without."], "caution": "Some of these results are doubtful; see the notes after them.", "values": {"host_band_gap_eV": 2.57, "stable_charges": [0, -1], "transition_levels": [{"charges": "0/-1", "above_valence_band_eV": 0.06, "below_conduction_band_eV": 2.51, "kind": "shallow acceptor"}]}, "structure": {"cell": {"a": 4.121, "b": 7.19, "c": 6.796}, "sites": [["Zn", "2a", 0, 0.0901, 0], ["Be", "2a", 0, 0.4222, 0.4972], ["Te", "2a", 0, 0.1013, 0.3837], ["Te", "2a", 0, 0.4316, 0.8623]], "relaxed_in": "r²SCAN+rVV10", "starting_structure": "a calculated one from the Alexandria database"}, "ground_state": {"method": "r²SCAN+rVV10", "program": "our DFT code", "energy_above_hull_meV_per_atom": 24, "magnetic_order": "none"}, "notes_on_the_results": {"notes": ["VASP then ran HSE06 on two of the defect's structures and on the perfect cell, with the atoms held. Those are the states that were stable in r²SCAN or might become so, and the hybrid hasn't tested any other charge. The valence-band top is the perfect cell's highest level, moved by r²SCAN's step from its k-point to the true top, and the gap of 2.6 eV is HSE06's by our DFT code. These values leave out spin–orbit coupling, which narrows the ground state's gap by 0.25 eV.", "As the Fermi level rises through the gap, the defect's charge goes from 0 to −1. (0/−1) is shallow: no deeper state of its hole was found, and a hydrogen-like model with a calculated band mass of 0.4 free-electron masses binds it by roughly 0.064 eV. No positive state was found to be stable in the gap.", "Counting from the valence-band top, the study from r²SCAN+rVV10's energies, in the same gap, has (0/−1) shallow, about 0.064 eV from the valence-band top by a hydrogen-like model.", "At a charge of −1, it has 4 Te at 2.60 to 2.64 Å, where Be had 4 Te at 2.43 to 2.49 Å.", "In HSE06 some of the charge is in a band at a charge of 0, so that state is left out.", "These further numbers aren't settled. A state at a charge of 0 isn't counted, since some of the charge is in a band. If it is counted, then by HSE06's own states, at 0 and −1, (0/−1) lies 0.02 eV inside the valence band. The energy of so spread a hole depends on the cell. At its one k-point, the perfect crystal's highest filled level lies 0.41 eV below the valence-band top, and the hole gains up to 0.11 eV by exchange with itself.", "A shallow level's depth isn't the hybrid's own, since the model takes its mass and permittivity from the study in r²SCAN. HSE06 often makes so wide a gap too narrow, by a few tenths of an eV or, in the widest, by over 2 eV, so levels may lie further from one edge or both than is given, and one just inside the true gap may be missed."], "on_the_method": {"known_error": "Only two deep acceptors' levels were checked, which were 0.06 and 0.13 eV deeper than measured."}}, "run_times": {"this_property": ["Our DFT code, r²SCAN single point, 2 runs (8 atoms): 4 s (54 k-points) and 10 s (180 k-points) on 4 vCPUs (AMD EPYC).", "Our DFT code, r²SCAN single point with band energies, 4 runs (8 atoms, 54 k-points): from 6 s (bands at 7 k-points) to 14 s (bands at 78 k-points) on 4 vCPUs (AMD EPYC), summing to 34 s.", "Our DFT code, HSE06 single point with band energies (8 atoms, 54 k-points, bands at 3 k-points): 48 s on 16 vCPUs (AMD EPYC).", "Our DFT code, r²SCAN single point with band energies (8 atoms, 108 k-points, bands at 4 k-points): 16 s on 4 vCPUs (AMD EPYC).", "Our DFT code, r²SCAN DFPT Γ-point phonons, permittivity and Born charges with their ground state (8 atoms, 72 k-points, further k-points of its own for the field's response): 38 s on 16 vCPUs (AMD EPYC).", "pydefect, finite-size charge corrections, 8 runs: 2 to 3 s each on 4 vCPUs (AMD EPYC), summing to 18 s.", "Its runs, timed or not, include those on the perfect crystal, and the semilocal search for the defect's structures."]}}